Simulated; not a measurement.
{"step": "CH3CH(CH3)OH* → CH3C(CH3)OH* + H*", "covered_by": "acac*, 4 in the cell, or 2.5 a nm²", "abbreviations": {"acac": "acetylacetonate, C5H7O2"}, "face": "Ru(0001)", "about": "Part of a network of reactions for the thermal atomic layer deposition of Ru on itself. The slab was cut from the crystal at rev-vdW-DF2's lattice (a = 2.711, c = 4.276 Å), and is 6.4 Å thick, with its lowest 50% of atoms held. In rev-vdW-DF2's tests of this slab with Cl, CO and an adatom, a finer k-mesh than the energies' moved an energy of adsorption by up to 0.01 eV (0.5%), a wider cell (where the site was the same) by 0.01 eV (0.6%), and more held layers by 0.07 eV (3.3%), where the percentages are of those energies' mean size.", "method": "Plane-wave PAW DFT in our DFT code. rev-vdW-DF2 made the structures and vibrations, from starts that learned potentials proposed, and r²SCAN+rVV10, optB88-vdW and RPBE are single points on those structures. optB88-vdW is close kin to rev-vdW-DF2, so their agreement shows little. RPBE has no dispersion, so it binds large fragments too weakly, to the slab and to each other. A star marks what is adsorbed. Energies are electronic, with no zero-point energy unless they say so. PET-MAD ran with D3 dispersion. The slab is Ru100, with its lowest 50 atoms held, in a cell of 1.59 nm² by 25 Å, with a dipole correction. Its k-mesh is 2×2 shifted for structures and 3×3 shifted for energies, which are extrapolated from a Gaussian smearing of 0.2 eV. Each energy had a search for lower electronic states. rev-vdW-DF2's also tested for a magnet, and the other methods have spin only where it found one. In a bond or a structure the slab's atoms are marked (s) and the layer's (l), and z is from the slab's highest atom under the layer alone. Atoms count as bonded within 1.22 times the sum of their covalent radii plus 0.1 Å, and hollows of different stacking aren't told apart. Wavenumbers are with the slab held still, so by the reduced mass the stretch of a bond to one of its atoms is too low, by up to about half where that atom is much the lighter. The layer is held still too, so the stretch of a heavy atom's bond to one of its light atoms can be several times too low. The layer's copies are spectators, and whatever the equation names is added to them. Every structure has that same count, which stay whole on the slab but are arranged anew, and its energy is taken against the layer alone, as its own search arranged it, which needn't be the lowest way. What is added can squeeze the spectators into the rest of a small cell, which can cost more than on a wide face at this coverage. Only a metal atom that is added, bare or in a complex, may bond to spectators, and not if one of its ligands is their like. Any other bond to one counts as another species, and so as another step. Whether such a layer would form, or last at a process's temperature, isn't tested here. Each reactant and product is at its lowest found, in a cell of its own with the whole layer.", "the_layer_alone_in_rev-vdW-DF2": {"copies_by_their_bonds": {"C to 1 Ru (×2); O to 1 Ru (×2)": 2, "C to 1 Ru (×3); O to 1 Ru; O to 2 Ru": 1, "C to 1 Ru; H to 1 Ru (×2); O to 1 Ru (×2)": 1}}, "search": "The learned potential PET-MAD began 18 scans and 40 guesses with the bonds half made, tried tops in 64 further arrangements of the spectators, and refined the lowest. DFT tried 2 of its lowest paths, and a lower one may exist. Moves between sites, of the spectators too, are taken to be faster than the step.", "known_errors": ["Against 15 barriers of small molecules on Ru, Rh, Ir and NiAl, derived from measurements (three are those of functionals that match molecular beams, one of them RPBE), the mean absolute error was 0.41 eV (46% of the mean size) in rev-vdW-DF2, 0.50 (55%) in r²SCAN+rVV10, 0.35 (39%) in optB88-vdW and 0.16 (18%) in RPBE. On average rev-vdW-DF2 put the 7 from the gas 0.56 eV (77%) too low, the 5 splittings on the surface 0.29 eV (31%) too low and the 3 recombinations 0.28 eV (22%) too high. In rev-vdW-DF2, 29 differences between them of over 0.2 eV (0.87 on average) were 58% off, and 86% had the right sign. So rev-vdW-DF2 missed our pass mark (0.2 eV and 25%, with differences under 50% off and 85% right in sign). RPBE met it. Trends between faces are barely tested. No measured case had a halogen, a precursor or a large ligand, or was on Mo or a silicide.", "That check is of clean faces. Among spectators only two values were checked, water's binding among O on Ru and CO's barrier to burning among O on Rh (with 0.44 of a layer, against the measured 0.5), and the mean absolute error was 0.18 eV (20% of the mean size) in rev-vdW-DF2, 0.33 (37%) in r²SCAN+rVV10, 0.18 (21%) in optB88-vdW and 0.27 (30%) in RPBE. These are too few for a pass.", "A lower arrangement may exist. A fragment that is no step's reactant has seldom had such a start.", "Of 161 random states and tops on covered faces, a search twice as long from another seed found one lower by over 0.1 eV for 29 (18%), by 1.12 eV at most, and only a higher one for 25. It found one for 1 of the 2 that had none.", "In 14 random cases with no spin in the narrower cells, VASP's r²SCAN+rVV10 gave the saddles' heights over their two ends within 0.008 eV of this program's on average (1.0% of their mean size), and 0.04 eV at worst."], "outcome": "The top is a saddle that was converged on DFT's forces, with a negative curvature along its mode. DFT relaxations from its two sides gave the structures before and after it. Those could stop at 0.05 eV/Å, so either may be a shelf and no true minimum.", "top_above_the_reactants_eV": {"covered": {"rev-vdW-DF2": 1.45, "r²SCAN+rVV10": 1.38, "optB88-vdW": 1.46, "RPBE": 1.23, "range": "0.23 eV, 17% of their mean size (0.08 eV without RPBE)"}, "clean": {"rev-vdW-DF2": 0.81, "r²SCAN+rVV10": 0.78, "optB88-vdW": 0.92, "RPBE": 1.16}}, "top_above_the_free_molecule_eV": {"covered": {"rev-vdW-DF2": 0.58, "r²SCAN+rVV10": 0.5, "optB88-vdW": 0.33, "RPBE": 1.44, "range": "1.11 eV, 156% of their mean size (0.25 eV without RPBE)", "signs": "agree"}, "clean": {"rev-vdW-DF2": -0.1, "r²SCAN+rVV10": -0.32, "optB88-vdW": -0.05, "RPBE": 1.14}}, "rise_of_the_top_from_the_clean_face_eV": {"rev-vdW-DF2": 0.69, "r²SCAN+rVV10": 0.82, "optB88-vdW": 0.38, "RPBE": 0.3, "range": "0.52 eV, 95% of their mean size (0.44 eV without RPBE)", "signs": "agree"}, "rates": {"about": "By transition-state theory, at kT/h over the highest in free energy of the top and the two sides, with no tunnelling, diffusion or count of equivalent paths. Where two fragments meet, a constant is per site, and is to be multiplied by both coverages. The adsorbate's atoms vibrate harmonically on a rigid slab, with imaginary modes and those under 50 cm⁻¹ raised to that, which understates the entropy of what is loosely bound. They leave out the layer's own vibrations and the entropy of its arrangements. The products apart have no energy here, so no rise to them is counted.", "°C": [200, 300, 400], "forward": {"rev-vdW-DF2_zero_point_change_to_the_top_eV": -0.21, "rev-vdW-DF2_prefactor_over_the_top_at_300_°C_per_s": "4.0e+12", "log10_rate_constant_per_s": {"rev-vdW-DF2": [-0.8, 1.6, 3.3], "r²SCAN+rVV10": [0.0, 2.3, 3.9], "optB88-vdW": [-0.8, 1.6, 3.3], "RPBE": [1.6, 3.6, 5.0], "range": [2.4, 2.0, 1.7], "range_without_RPBE": [0.8, 0.7, 0.6]}}, "from_the_gas": {"about": "Of an ideal gas that is trapped at every collision, and then either leaves or takes this step, on 15 sites a nm². It assumes a free way to where the path begins, which may be a ready hole in the layer, so the real chance may be orders of magnitude lower.", "collisions_per_site_and_s_at_10_Pa": [10000.0, 9500.0, 8700.0], "log10_chance_per_collision_if_the_way_in_is_free": {"rev-vdW-DF2": [-9.9, -9.0, -8.3], "r²SCAN+rVV10": [-9.1, -8.3, -7.7], "optB88-vdW": [-7.3, -6.8, -6.4], "RPBE": [-19.0, -16.5, -14.7], "range": [11.7, 9.7, 8.3], "range_without_RPBE": [2.6, 2.2, 1.9]}}}, "in_rev-vdW-DF2": {"apart": {"CH3CH(CH3)OH*": "O to 1 Ru", "H*": "H to 3 Ru"}, "along_the_path": {"before": {"eV_against_the_top_on_the_structures_mesh": -0.97, "parting_C5–H6_Å": 1.11, "bonded": "O to 1 Ru"}, "top": {"eV_against_the_top_on_the_structures_mesh": 0.0, "parting_C5–H6_Å": 1.54, "bonded": "C to 1 Ru; H to 1 Ru; O to 1 Ru"}, "after": {"eV_against_the_top_on_the_structures_mesh": -0.81, "parting_C5–H6_Å": 2.48, "bonded": "C to 1 Ru; H to 3 Ru; O to 1 Ru"}}, "at_the_top": {"bonds_to_the_slab_Å": {"C5–Ru(s)": [2.45], "H6–Ru(s)": [1.67], "O11–Ru(s)": [2.23]}, "own_bonds_Å": {"C1–C5": 1.53, "C5–C7": 1.51, "C5–O11": 1.44}, "bader_charge_e": -0.13, "bader_charges_e": {"C1": 0.02, "C5": 0.34, "C7": 0.03, "O11": -1.08}, "work_function_eV": {"the_layer_alone": 3.63, "with_it": 3.11}, "wavenumbers_cm-1": "965i 100 121 143 164 207 251 267 303 378 414 479 511 780 897 905 931 973 1058 1103 1141 1324 1344 1367 1378 1408 1428 1433 1886 2778 2819 2847 2913 2984 3029 3041", "to_the_nearest_spectators_Å": ["H12–O(l) 1.63", "O11–H(l) 2.47", "H9–C(l) 2.64"], "structure_Å": "C1 0.00 0.00 3.42; H2 -0.59 -0.21 4.33; H3 1.06 -0.21 3.63; H4 -0.09 1.07 3.17; C5 -0.48 -0.90 2.28; H6 0.35 0.01 1.36; C7 -0.31 -2.35 2.71; H8 -0.87 -3.05 2.06; H9 0.74 -2.64 2.72; H10 -0.72 -2.48 3.74; O11 -1.88 -0.68 2.05; H12 -2.13 0.30 2.15; Ru(s) 0.37 -0.94 -0.02; Ru(s) -2.30 -0.97 -0.12; O(l) -3.00 1.66 1.93; H(l) -4.28 -0.62 2.61; C(l) 2.24 -4.62 3.62"}}, "notes": ["Some of the clean face's values are from a cell of another width.", "In RPBE the reactant lies above the free molecule at this structure, so barriers and rates from that state mean little there."], "run_times": ["a search for a fragment's layers with the learned potential PET-MAD (226 atoms): 8,138 s on 16 vCPUs (AMD EPYC).", "anneals by molecular dynamics, and relaxations with a learned potential, and not DFT (156 atoms): 108 s on one shared H100.", "relaxations with a learned potential, and not DFT (156 atoms): 3 s on one shared H100.", "rev-vdW-DF2 relaxation of a slab in our DFT code, 4 runs (156 atoms): 301 to 1,219 s each on 16 vCPUs (AMD EPYC).", "a run of our DFT code that needed more memory (156 atoms): 382 s on 16 vCPUs (AMD EPYC).", "rev-vdW-DF2 single point on a slab in our DFT code, with a search for lower electronic states (156 atoms): 546 s on 32 vCPUs (AMD EPYC).", "a search for a fragment's poses with the learned potential PET-MAD (112 atoms): 652 s on 16 vCPUs (Intel Xeon).", "a search for a step's saddles with the learned potential PET-MAD, 2 runs (112 to 168 atoms): 1,329 to 2,903 s each on 16 vCPUs (Intel Xeon).", "a search for a fragment's poses among spectators with the learned potential PET-MAD (168 atoms): 937 s on 16 vCPUs (Intel Xeon).", "rev-vdW-DF2 search for a saddle and its ends in our DFT code, with the learned potential PET-MAD choosing the steps (168 atoms): 2,304 s on 16 vCPUs (AMD EPYC).", "rev-vdW-DF2 single point on a slab in our DFT code, with a search for lower electronic states, 3 runs (156 to 168 atoms): 96 to 1,074 s each on 16 vCPUs (AMD EPYC).", "r²SCAN+rVV10 single point on a slab in our DFT code, with a search for lower electronic states, 2 runs (156 to 168 atoms): 571 to 575 s each on 16 vCPUs (AMD EPYC, Intel Xeon).", "optB88-vdW single point on a slab in our DFT code, with a search for lower electronic states, 2 runs (156 to 168 atoms): 174 to 445 s each on 16 vCPUs (AMD EPYC, Intel Xeon).", "RPBE single point on a slab in our DFT code, with a search for lower electronic states, 2 runs (156 to 168 atoms): 122 to 143 s each on 16 vCPUs (AMD EPYC).", "rev-vdW-DF2 force constants of an adsorbate by finite differences in our DFT code, 2 runs (168 atoms): 1,574 to 1,876 s each on 16 vCPUs (AMD EPYC)."]}